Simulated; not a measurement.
{"formula": "Y5Si3", "space_group": "I4/mcm", "property": "magnetic moments under pressure", "method": {"name": "r²SCAN, from cells of slightly less and more volume with the shape and atoms relaxed, at 0 K", "program": "dft", "known_error": "In our tests of r²SCAN on three strongly magnetic metals, the net moment's fall with pressure was within 12% of the measured one in two of them, but three times too small in YFe₂, and in 29 crystals whose d ln m/d ln V was 1 or more, another meta-GGA found no magnetic order in half, and typically differed by a factor of two in the rest."}, "notes": ["The remaining notes are on the crystal's structure and ground state.", "r²SCAN can give a metal moments that are too large, or that the real one lacks, and can choose the wrong order."], "caution": "Some of these results are doubtful; see the notes after them.", "values": {"log_moment_slope_with_log_volume": 0.86, "hydrostatic_bulk_modulus_GPa": 65.1}, "structure": {"cell": {"a": 11.4, "c": 5.974}, "sites": [["Y", "4b", 0, 0.5, 0.25], ["Y", "16k", 0.0818, 0.2116, 0], ["Si", "4a", 0, 0, 0.25], ["Si", "8h", 0.1588, 0.6588, 0]], "relaxed_in": "r²SCAN", "starting_structure": "a calculated one from the Alexandria database"}, "ground_state": {"method": "r²SCAN", "program": "dft", "energy_above_hull_meV_per_atom": 73, "magnetic_order": "ferromagnetic"}, "notes_on_the_results": {"notes": ["With 2% less and more volume (steps of 0.02 in ln V), and the shape and atoms relaxed, in the same magnetic order, the pressure changes by +1.35 and −1.25 GPa, which is a bulk modulus of 65.1 GPa. Each 1% of volume changes a by 0.21% and c by 0.58%.", "The integral of the spin density's size, which is 0.41 μB per atom, changes by −1.99% when squeezed and by +1.45% when stretched, so d ln m/d ln V is 0.86. The net moment changes by −0.054 and +0.038 μB per formula unit.", "Its elastic constants didn't settle whether the structure is mechanically stable, and these results are for it with its symmetry kept.", "The remaining notes are on the crystal's structure and ground state.", "The crystal lies 73 meV per atom above another structure of this formula, one from the Materials Project in space group P6_3/mcm."]}, "run_times": {"this_property": ["r²SCAN relaxation in a fixed cell, 5 runs (16 atoms, 320 k-points, spin-polarised): from 23 s (1 step) to 42 s (2 steps) on 16 vCPUs (AMD EPYC), summing to 2.8 min."]}}